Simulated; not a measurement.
{"formula": "AuZn", "space_group": "Pm-3m", "property": "orbital make-up of the electronic states", "method": {"name": "r²SCAN, with Löwdin's projections of the states", "program": "our DFT code", "known_error": "In our tests on 61 crystals, our DFT code and VASP agreed within 0.05 eV on a centre and 1 point on a share nine times in ten, but another choice of orbitals often changes a share by 10 to 60% of itself, and typically moves a centre by 0.1 eV, or by 0.3 for an early metal's d and 0.7 for a metal's p."}, "notes": ["Our DFT code projects the states on free atoms' orbitals, made orthogonal by Löwdin's method, and our own script averages over energy, so counts and shares are approximate.", "A shell's centre is the mean energy of the middle 80% of its filled states, over all its element's atoms, and its marks are the means around their 10% and 90% points. Its count includes its share of the bonds, so a formally empty shell has one too.", "In our tests against measurement (in arXiv:1505.05245 and arXiv:2007.11150), r²SCAN put the d states of Zn and Cd 1.6 to 3.2 eV too high.", "Energies are from the Fermi level, and states are counted down to −12 eV, or −17 for Zn 3d. A shell may have gaps between its marks, so its centre is a mean and needn't be a level. Weight in a distant band can pull a mark far out, and the centre too.", "Densities of states are of both spins, and are converged to about 5%, except beside narrow peaks and in dips. Those at the Fermi level are averaged over about 0.1 eV, so beside a steep edge they take in its tail.", "These states are calculated without spin–orbit coupling, which would split Au 5d.", "The remaining notes are on the crystal's structure and ground state.", "A real form can lie above another if it is made at high pressure or temperature. DFT can also misrank two forms, as r²SCAN puts rutile above anatase, and hcp Co above bcc."], "caution": "Some of these results are doubtful; see the notes after them.", "values": {"filled_shells": {"Au 5d": {"electrons_per_atom": 9.8, "centre_eV": -5.15, "lower_mark_eV": -7.2, "upper_mark_eV": -3.8}, "Zn 3d": {"electrons_per_atom": 10.0, "centre_eV": -7.94, "lower_mark_eV": -8.4, "upper_mark_eV": -6.8}}, "states_at_the_fermi_level_per_eV_per_atom": 0.23, "mean_states_per_eV_per_atom_in_ranges_from_the_fermi_level": {"−1.5 to 0 eV": 0.26, "−0.3 to 0 eV": 0.24, "0 to 0.3 eV": 0.22, "0 to 1.5 eV": 0.21}, "shares_at_the_fermi_level_percent": {"Au 5d": 12, "Zn 3d": 1, "the rest": 87}, "states_at_the_fermi_level_per_eV_per_atom_of_its_element": {"Au 5d": 0.053, "Zn 3d": 0.005}}, "structure": {"cell": {"a": 3.148}, "sites": [["Au", "1a", 0, 0, 0], ["Zn", "1b", 0.5, 0.5, 0.5]], "relaxed_in": "r²SCAN", "starting_structure": "a measured one from the Crystallography Open Database"}, "ground_state": {"method": "r²SCAN", "program": "our DFT code", "energy_above_hull_meV_per_atom": 10, "magnetic_order": "none"}, "notes_on_the_results": {"notes": ["Within 1.5 eV of the Fermi level the density of states, per eV and atom and averaged over about 0.1 eV, is highest (0.29) at the lower end of that range. Within 1.5 eV of the Fermi level it is lowest (0.19) at +0.85 eV.", "The rest of the states lies in shells that aren't named, such as most elements' outer s, or in no orbital, as between the atoms. At the Fermi level it is so large that the named shells are a poor description. Most metals' empty p shells aren't projected on, so their neighbours' counts and shares take in part of that weight.", "The remaining notes are on the crystal's structure and ground state.", "The crystal lies 10 meV per atom above another structure of this formula, one built by analogy with a form of AuBe, in space group P2_13."]}, "run_times": {"this_property": ["Our DFT code, r²SCAN single point with density of states (2 atoms, 11×11×11 k-mesh, 21×21×21 k-mesh for the density of states): 5 s on 4 vCPUs (AMD EPYC)."]}}